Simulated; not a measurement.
{"formula": "Hf2Al", "space_group": "P6_3/mmc", "property": "relaxed structure and formation energy", "method": {"name": "r²SCAN", "program": "dft", "known_error": "On alloys and other crystals with few anions or none in our tests, it missed measured formation enthalpies by 0.05 eV per atom and volumes by 1.5% on average. Its competing phases and elements may have used any of our builds. Put on one zero, their energies agreed within 0.13 meV per atom in nine of ten, but about one magnetic run in fifty ended in another state."}, "notes": ["A learned potential took the relaxation's first steps, and DFT finished it. No distortion of lower symmetry was looked for, except any that an order of spins or orbitals brings, so the crystal may be unstable against one.", "The values with spin–orbit coupling rest on a further run, with no atom moved. All the others leave it out.", "The hull is built from a list of measured and predicted phases of these elements, in the same method. Most of those were relaxed by a learned potential and then loosely by DFT, which in a few left the potential's cell as it was.", "In our tests the cohesive energies of 22 transition metals missed by 0.4 eV per atom on average, and a compound carries its elements' errors in proportion.", "The states at the Fermi level are averaged over about 0.1 eV.", "A label such as Hf1 counts that element's sites, in the structure's order.", "The formation energy is relative to hcp Hf and fcc Al."], "values": {"formation_energy_eV_per_atom": -0.31, "energy_above_hull_meV_per_atom": 37, "cohesive_energy_eV_per_atom": 5.75, "band_gap_eV": 0.0, "states_at_fermi_level_per_eV_per_atom": 0.77, "unenhanced_sommerfeld_coefficient_mJ_per_K2_per_mol_of_atoms": 1.81, "density_g_per_cm3": 10.77, "volume_Å3_per_atom": 19.73, "magnetic_order": "none", "formation_energy_with_spin_orbit_eV_per_atom": -0.31, "band_gap_with_spin_orbit_eV": 0.0, "states_at_fermi_level_with_spin_orbit_per_eV_per_atom": 0.78, "dimensions_of_bonding": 3, "is_polar": false, "nearest_neighbours_Å": {"Hf–Al": 2.78, "Hf–Hf": 2.94}, "neighbours": {"Hf1": "8 Hf (2 at 2.94 and 6 at 3.15 Å) and 6 Al at 3.15 Å", "Hf2": "5 Al (3 at 2.78 and 2 at 2.94 Å) and 6 Hf at 3.15 Å", "Al": "11 Hf (3 at 2.78, 2 at 2.94 and 6 at 3.15 Å)"}, "lowest_mixture_of_other_formulas": [{"formula": "Hf4Al3", "space_group": "P6/mmm", "share_of_atoms": 0.778, "formation_energy_eV_per_atom": -0.446, "structure_is_from": "the Materials Project"}, {"formula": "Hf", "share_of_atoms": 0.222}], "energy_above_that_mixture_meV_per_atom": 37}, "measured": ["Measured on Hf2Al (I4/mcm): density 10.283 g/cm³ (X-ray)."], "structure": {"cell": {"a": 4.818, "c": 5.888}, "sites": [["Hf", "2a", 0, 0, 0], ["Hf", "2c", "1/3", "2/3", 0.25], ["Al", "2d", "1/3", "2/3", 0.75]], "relaxed_in": "r²SCAN", "before_relaxation": {"source": "a calculated one from the Alexandria database", "space_group": "P6_3/mmc", "cell": {"a": 4.835, "c": 5.9}, "sites": [["Hf", "2a", 0, 0, 0], ["Hf", "2c", "1/3", "2/3", 0.25], ["Al", "2d", "1/3", "2/3", 0.75]]}}, "notes_on_the_results": {"notes": ["Another structure of this formula, one from the Materials Project in space group I4/mcm, is level with the crystal, and its volume is about 2% larger.", "The relaxed crystal is itself among the listed phases, one built by analogy.", "No lower state came from starting with parallel or opposed spins."]}, "run_times": {"relaxation_and_ground_state": ["The learned potential PET-MAD, first guess at the structure, which DFT may not use (6 atoms): 14 s on 4 vCPUs (Intel Xeon).", "r²SCAN single point, 9 runs (6 atoms): from 10 s (384 k-points, light settings) to 35 s (384 k-points, spin-polarised, light settings) on 4 vCPUs (Intel Xeon), summing to 2.5 min.", "r²SCAN single point, 2 runs (12 atoms, 192 k-points, spin-polarised, light settings): 5 to 6 s each on 16 vCPUs (AMD EPYC).", "r²SCAN relaxation (6 atoms, 448 k-points, 4 steps): 17 s on 4 vCPUs (Intel Xeon).", "r²SCAN single point with band energies (6 atoms, 448 k-points, bands at 162 k-points): 24 s on 4 vCPUs (Intel Xeon).", "r²SCAN single point with density of states (6 atoms, 180 k-points, 1,440-point k-mesh for the density of states): 16 s on 4 vCPUs (Intel Xeon).", "r²SCAN+SOC single point with density of states (6 atoms, 180 k-points, 1,440-point k-mesh for the density of states): 8 s on 16 vCPUs (AMD EPYC).", "Together these used 20 vCPU-minutes."]}}